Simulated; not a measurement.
{"material": "BiBrTe on ZrNBr", "family": "stacked monolayers of unlike semiconductors", "design": {"first": "ZrNBr", "second": "BiBrTe"}, "what": "The band offsets of one monolayer on another. The barrier for an electron is the second sheet's conduction edge less the first's, and for a hole the first's valence edge less the second's. Where a sheet's two faces are of different elements, the one named last faces the other sheet. A polar sheet's free structure may be given either way up. No sheet's stability was tested. Structures are Cartesian, in Å.", "method": "The programs are VASP 6.6.1 (our patched build r9) and our DFT code, both without spin polarisation. Each free sheet is relaxed in r²SCAN+rVV10 in VASP, within its structure type, after a rough relaxation in PBEsol. Its band edges against the vacuum are from HSE06 in VASP, plus a shift by spin–orbit coupling. Its r²SCAN edges, which are given for comparison, are also VASP's, without the coupling. For ZrNBr, the spin–orbit shift is from r²SCAN in VASP. For BiBrTe, the spin–orbit shift is the difference between HSE06's bands with and without the coupling, in our DFT code. That sheet's bands are then interpolated onto a finer k-mesh, with the help of r²SCAN's bands with the coupling, also from our DFT code. The rise in the vacuum level across BiBrTe is from HSE06 in VASP, plus what the coupling adds to it in our DFT code's HSE06. A slightly strained common cell gives the spacing, the binding and the dipole that joining makes, which is added to the offsets. The stack is relaxed in r²SCAN+rVV10 in VASP, with no dipole correction. Its binding and dipole are from single points in r²SCAN+rVV10 in our DFT code, with a dipole correction and without spin–orbit coupling. The common cell stands for a twisted or incommensurate stack, on which the spacing and binding depend. The sheets' mixing of states and screening of each other are left out, as are excitons, and an alloy is one ordered cell. The check against measurements used only VASP, with spin–orbit shifts from r²SCAN, so the steps in our DFT code are untested against measurement.", "check_against_measurements": {"summary": "No barrier for electrons was scored against a measurement in this family. Five between dichalcogenides of Mo, W or Pt were missed by 0.07 eV on average (Baranowski 2017, Li 2021, Catanzaro 2023, Zhao 2024, Zhang 2025). The one that was found for another sheet, from MoS₂ into BN, is converted from two measurements for holes that disagree (Xing 2020, Huberich 2026), and the calculation is 1.3 eV under their mean. The barrier for holes failed its check, mostly through doubtful measurements that it missed by up to 2.8 eV, as from WSe₂ into SnS₂ (Zribi 2019). It was 0.4 to 0.5 eV too small into BN from three dichalcogenides (Ulstrup 2019, Sushko 2020, Magorrian 2022), and 0.4 too large from MoSe₂ into PbI₂ (Xiao 2020). From WS₂ into GaS it is 0.97 eV, against 0.58 for stoichiometric GaS and 0.92 for a sulphur-poor film (Lu 2021). The least change below is a guess from those misses. No binding energy was checked.", "properties": {"barrier for electrons": {"bar": "unchecked", "least_change_taken_as_resolved": "0.6 eV"}}, "failed": {"barrier for holes": "an error in a change of 1.12 eV, against a bar of 0.35 and 1.07 for predicting no change, mostly through three doubtful measurements among nine"}}, "caution": "Some of these results are doubtful; see the notes after them.", "first": {"name": "ZrNBr", "formula": "ZrNBr", "structure_type": "like β-ZrNCl", "edges_against_the_facing_vacuum_eV": {"r2SCAN": {"valence": -6.582, "conduction": -4.626}, "HSE06": {"valence": -6.989, "conduction": -4.391}, "HSE06_with_spin_orbit_shift": {"valence": -6.968, "conduction": -4.389}}, "edges_in_this_cell's_zone": ["0.15 Å⁻¹ from Γ", "K"], "gap_eV": 2.579, "least_direct_gap_eV": 3.064, "vacuum_rise_from_far_to_facing_side_eV": -0.0, "before_relaxing": {"symbols": ["Br", "Zr", "N", "N", "Zr", "Br"], "cell": [[3.62, 0.0, 0.0], [-1.81, 3.135012, 0.0], [0.0, 0.0, 20.678366]], "positions": [[1.81, 1.045004, 7.0], [0.0, 0.0, 9.039183], [-0.0, 2.090008, 9.489183], [0.0, 0.0, 11.189183], [-0.0, 2.090008, 11.639183], [1.81, 1.045004, 13.678366]]}, "relaxed": {"symbols": ["Br", "Zr", "N", "N", "Zr", "Br"], "cell": [[3.643729, 0.0, 0.0], [-1.821864, 3.155562, 0.0], [0.0, 0.0, 20.557215]], "positions": [[1.821864, 1.051854, 7.0], [0.0, -0.0, 8.977796], [0.0, 2.103708, 9.415787], [0.0, -0.0, 11.141428], [0.0, 2.103708, 11.579419], [1.821864, 1.051854, 13.557215]]}}, "second": {"name": "BiBrTe", "formula": "BiTeBr", "structure_type": "octahedra, like CdI₂", "edges_against_the_facing_vacuum_eV": {"r2SCAN": {"valence": -5.971, "conduction": -3.974}, "HSE06": {"valence": -6.179, "conduction": -3.907}, "HSE06_with_spin_orbit_shift": {"valence": -5.849, "conduction": -4.624}}, "edges_in_this_cell's_zone": ["0.24 Å⁻¹ from Γ", "Γ"], "gap_eV": 1.226, "least_direct_gap_eV": 1.325, "vacuum_rise_from_far_to_facing_side_eV": -1.069, "before_relaxing": {"symbols": ["Br", "Bi", "Te"], "cell": [[4.0326, 0.0, 0.0], [-2.0163, 3.492334, 0.0], [0.0, 0.0, 17.483081]], "positions": [[0.0, 2.328223, 7.0], [0.0, 0.0, 8.591157], [2.0163, 1.164111, 10.483081]]}, "relaxed": {"symbols": ["Br", "Bi", "Te"], "cell": [[4.280194, 0.0, 0.0], [-2.140097, 3.706757, 0.0], [0.0, 0.0, 17.579722]], "positions": [[-0.0, 2.471171, 7.0], [-0.0, 0.0, 8.828595], [2.140097, 1.235586, 10.579722]]}}, "alignment": "type I, with both carriers lowest in BiBrTe", "barriers_from_first_into_second_eV": {"electron": -0.183, "hole": -1.171}, "stack": {"principal_strains": [[0.0087, 0.0087], [-0.0085, -0.0085]], "spacing_A": 3.666, "rigid_binding_meV_per_A2": 11.81, "rise_of_second_sheet_by_the_dipole_eV": 0.053, "before_relaxing": {"symbols": ["Br", "Zr", "N", "N", "Zr", "Br", "Br", "Zr", "N", "N", "Zr", "Br", "Br", "Zr", "N", "N", "Zr", "Br", "Br", "Zr", "N", "N", "Zr", "Br", "Br", "Bi", "Te", "Br", "Bi", "Te", "Br", "Bi", "Te"], "cell": [[7.350756, 0.0, 0.0], [-3.675378, 6.365942, 0.0], [0.0, 0.0, 27.601937]], "positions": [[1.837688, 1.06099, 7.0], [0.0, 0.0, 8.977796], [-0.0, 2.121981, 9.415787], [0.0, 0.0, 11.141428], [-0.0, 2.121981, 11.579419], [1.837688, 1.06099, 13.557215], [-0.0, 4.243961, 7.0], [-1.837689, 3.182971, 8.977796], [-1.837689, 5.304951, 9.415787], [-1.837689, 3.182971, 11.141428], [-1.837689, 5.304951, 11.579419], [-0.0, 4.243961, 13.557215], [5.513066, 1.06099, 7.0], [3.675378, 0.0, 8.977796], [3.675378, 2.121981, 9.415787], [3.675378, 0.0, 11.141428], [3.675378, 2.121981, 11.579419], [5.513066, 1.06099, 13.557215], [3.675378, 4.243961, 7.0], [1.837689, 3.182971, 8.977796], [1.837689, 5.304951, 9.415787], [1.837689, 3.182971, 11.141428], [1.837689, 5.304951, 11.579419], [3.675378, 4.243961, 13.557215], [1.535126, 2.291981, 20.601937], [0.31, 4.413961, 18.773342], [-0.915126, 2.29198, 17.022215], [5.210504, 0.17, 20.601937], [3.985378, 2.291981, 18.773342], [2.760252, 0.17, 17.022215], [-2.140252, 4.413961, 20.601937], [0.31, 0.17, 18.773342], [2.760252, 4.413961, 17.022215]]}, "relaxed": {"symbols": ["Br", "Zr", "N", "N", "Zr", "Br", "Br", "Zr", "N", "N", "Zr", "Br", "Br", "Zr", "N", "N", "Zr", "Br", "Br", "Zr", "N", "N", "Zr", "Br", "Br", "Bi", "Te", "Br", "Bi", "Te", "Br", "Bi", "Te"], "cell": [[7.350756, 0.0, 0.0], [-3.675378, 6.365942, 0.0], [0.0, 0.0, 27.804252]], "positions": [[1.837816, 1.060933, 7.000034], [-8.9e-05, 0.000172, 8.967087], [0.000449, 2.121876, 9.398652], [-0.00044, 0.000387, 11.118921], [9.6e-05, 2.121953, 11.549253], [1.831907, 1.066402, 13.519608], [-1.4e-05, 4.243994, 7.0], [-1.83684, 3.182646, 8.967292], [-1.837916, 5.304736, 9.399035], [-1.836231, 3.182245, 11.119064], [-1.837839, 5.304577, 11.548285], [0.001318, 4.244997, 13.530571], [5.513066, 1.061053, 7.00005], [3.675363, -0.000115, 8.967148], [3.675461, 2.12211, 9.399077], [3.674918, -0.000315, 11.119215], [3.675449, 2.121932, 11.547528], [5.509915, 1.055966, 13.524418], [3.67531, 4.243968, 7.00001], [1.837477, 3.183071, 8.967149], [1.837528, 5.305156, 9.398967], [1.837207, 3.183557, 11.119257], [1.837598, 5.30534, 11.548701], [3.683669, 4.24264, 13.512178], [1.53669, 2.289663, 20.80403], [0.309283, 4.413988, 18.959433], [-0.912119, 2.295316, 17.183947], [5.21142, 0.172473, 20.803799], [3.985663, 2.291254, 18.958356], [2.764941, 0.164981, 17.186723], [-2.143526, 4.413674, 20.804252], [0.310135, 0.170827, 18.959128], [2.752244, 4.415782, 17.192498]]}}, "notes_on_the_results": {"warnings": ["One barrier is too near zero for this method to settle the type of alignment.", "ZrNBr isn't polar when free, but distorts in the stack. By our DFT code's single point on that sheet alone, the vacuum level then rises by 0.03 eV across it (3% of the smaller gap), from the first sheet's side to the second's. The dipole and the barriers leave that step out. It may be an artefact of relaxing a polar stack with no dipole correction."]}, "run_times": ["HSE06 bands of a free sheet in our DFT code, on 12×12 k-points (3 atoms): 24 s on 16 vCPUs (Intel Xeon).", "HSE06 bands of a free sheet with spin–orbit coupling in our DFT code, on 12×12 k-points (3 atoms): 322 s on 16 vCPUs (AMD EPYC).", "r²SCAN bands of a free sheet with spin–orbit coupling in our DFT code, on 24×24 k-points (3 atoms): 55 s on 16 vCPUs (Intel Xeon).", "single point in r²SCAN+rVV10, in our DFT code, 3 runs (9 to 33 atoms): 23 to 31 s each on 8 vCPUs (AMD EPYC, Intel Xeon)."]}